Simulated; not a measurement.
{"formula": "FeAlF5", "space_group": "Immm", "property": "refractive index and optical absorption", "method": {"name": "r²SCAN+U by independent particles, moved to HSE06's gap, without excitons, local fields, phonons or spin–orbit coupling", "program": "dft", "known_error": "We have no test on magnets, and in our tests on 54 other crystals with direct gaps over 1.2 eV, it missed the refractive index measured below the gap by 3% on average."}, "notes": ["In a magnet one shift for all transitions is crude, and those within an ion's own shell, which colour many such crystals, are missing.", "The onsets share the error of HSE06's gap. In our tests on 44 magnetic insulators of 3d metals, HSE06 missed the measured gap, mostly an edge of absorption, by 0.7 eV on average, and was usually too wide.", "The remaining notes are on the crystal's structure and ground state.", "In our tests on five chlorides and bromides, the gap in r²SCAN with a U was up to 1.5 eV too narrow. We have tested no fluoride, whose gap may be several eV too narrow.", "r²SCAN+U can choose the wrong magnetic order, or give one to a crystal that really has none."], "caution": "Some of these results are doubtful; see the notes after them.", "values": {"refractive_index_at_long_wavelengths": 1.44, "electronic_permittivity": 2.06, "refractive_index_at_589_nm": 1.44, "birefringence_at_long_wavelengths": 0.002, "birefringence_at_589_nm": 0.002, "abbe_number": 91, "onset_of_direct_absorption_at_1_per_μm_eV": 7.15, "onset_above_band_gap_eV": 2.53, "onset_of_direct_absorption_at_10_per_μm_eV": 8.39, "direct_absorption_at_589_nm_per_μm": 0, "efficiency_of_an_ideal_solar_cell_0.5_μm_thick_by_direct_absorption_percent": 0.0}, "structure": {"cell": {"a": 3.563, "b": 6.206, "c": 7.476}, "sites": [["Fe", "2a", 0, 0, 0], ["Al", "2c", 0.5, 0.5, 0], ["F", "2d", 0.5, 0, 0.5], ["F", "4h", 0, 0.2926, 0.5], ["F", "4i", 0, 0, 0.2605]], "relaxed_in": "r²SCAN+U (U = 2.5 eV on Fe)", "starting_structure": "a measured one from the Crystallography Open Database"}, "ground_state": {"method": "r²SCAN+U", "program": "dft", "energy_above_hull_meV_per_atom": 15, "magnetic_order": "antiferromagnetic"}, "notes_on_the_results": {"notes": ["Every transition is moved up by 0.81 eV, which makes the least direct gap 4.62 eV, as in HSE06. That is also its band gap, to within 0.02 eV.", "The transition across r²SCAN+U's least direct gap is forbidden or nearly so: its Kane energy 2|p|²/m is under 0.01 eV. No transition at that point up to 3.0 eV higher has a mean Kane energy of 1 eV.", "Direct absorption that is under 1 per μm, but can still matter in a thick piece, begins at the least direct gap of 4.62 eV.", "Some polarisation reaches 1 per μm at 6.69 eV, but from 6.70 to 7.11 eV none does, and only at 7.21 eV do they all. By axis, it is first reached at 7.12 eV along a, 7.21 eV along b and 7.15 eV along c.", "Up to 12 eV, the mean ε₂, smoothed, has peaks of 0.85 at 8.6 eV and 1.2 at 11.3 eV.", "A weaker band lies below the main absorption, and the onset at 1 per μm may be either's."]}, "run_times": {"this_property": ["HSE06 single point with band energies (14 atoms, 32 k-points, bands at 1 k-point, spin-polarised): 41 s on 16 vCPUs (AMD EPYC).", "r²SCAN+U single point with independent-particle optics, 2 runs (14 atoms, 288 k-points, spin-polarised): 13 s (1 k-point for the optics, 34 empty bands) and 4.2 min (49 empty bands) on 16 vCPUs.", "Together these used 82 vCPU-minutes."]}}